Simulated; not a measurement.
{"formula": "CsTlNpTe3", "space_group": "P2_1/m", "property": "band gap", "method": {"name": "HSE06, without phonons or spin–orbit coupling", "program": "dft", "known_error": "In our tests HSE06 left no gap in two magnets that are measured to have one of about 1 eV or more."}, "notes": ["The calculation keeps the crystal's symmetry, so it could miss a gap that needs orbitals or charges to order, or atoms to pair.", "The remaining notes are on the crystal's structure and ground state.", "A partly filled 5f shell has several states in r²SCAN, and a calculation can end in one that is up to 0.1 eV per atom above the lowest, with another gap and another ranking of the magnetic orders. In our tests, r²SCAN's volumes for metals with moments on uranium, plutonium or americium ran from 6% too small to 15% too large.", "The ground state's moments on neptunium are the spins alone, without the orbital moments that spin–orbit coupling brings. The real moments on neptunium, and their order, may be quite different, and in many such metals they vanish.", "DFT can miss strong correlation in the 5f bands of neptunium, so the real states at the Fermi level may be quite different.", "r²SCAN+rVV10 can give a metal moments that are too large, or that the real one lacks, and can choose the wrong order."], "caution": "The crystal's structure or ground state is in some doubt; see the notes after the results.", "structure": {"cell": {"a": 10.443, "b": 4.419, "c": 10.671, "beta": 105.31}, "sites": [["Cs", "2e", 0.1826, 0.25, 0.2222], ["Tl", "2e", 0.1166, 0.25, 0.551], ["Np", "2e", 0.6511, 0.25, 0.159], ["Te", "2e", 0.1377, 0.25, 0.8423], ["Te", "2e", 0.5582, 0.25, 0.8558], ["Te", "2e", 0.6794, 0.25, 0.4532]], "relaxed_in": "r²SCAN+rVV10", "starting_structure": "a calculated one from the Alexandria database"}, "values": {"band_gap_eV": 0.0}, "ground_state": {"method": "r²SCAN+rVV10", "program": "dft", "energy_above_hull_meV_per_atom": 43, "band_gap_eV": 0.0, "band_gap_with_spin_orbit_eV": 0.0, "magnetic_order": "antiferromagnetic", "kind_of_order_is_decided_in_this_method": false}, "notes_on_the_results": {"notes": ["The remaining notes are on the crystal's structure and ground state.", "The magnetic order is undecided, since the lowest states are too close to rank with confidence.", "Spin–orbit coupling takes the ground state's density of states at the Fermi level from 0.25 to 0.45 per eV per atom."]}, "run_times": {"this_property": ["HSE06 single point with band energies, with its SCF unconverged (24 atoms, 6 k-points, bands at 12 k-points, spin-polarised): 4.2 min on 32 vCPUs (Intel Xeon).", "HSE06 single point with band energies, 2 runs (24 atoms, 6 k-points, bands at 12 k-points, spin-polarised): 30 to 52 min each on 32 vCPUs (Intel Xeon).", "PBEsol+U single point (24 atoms, 6 k-points, spin-polarised): 3.2 min on 16 vCPUs (Intel Xeon).", "PBEsol+U single point, 2 runs (24 atoms, 6 k-points, spin-polarised): 54 s to 3.5 min each on 4 vCPUs (Intel Xeon).", "PBEsol+U search for the lowest filling of the orbitals (24 atoms, 6 k-points, spin-polarised, light settings): 3.2 min on 4 vCPUs (Intel Xeon).", "Together these used 47 vCPU-hours."]}}